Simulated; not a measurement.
{"formula": "Y2ScPd3", "space_group": "P-3m1", "property": "electric field gradients and quadrupole couplings", "method": {"name": "r²SCAN", "program": "our DFT code", "known_error": "In our tests on 74 crystals, 83 quadrupole couplings of various elements lay typically 10% from the measured ones, and within 25% four times in five, though small ones can be far off."}, "notes": ["The gradients are for atoms at rest. Vzz is the tensor's principal value of largest size. A coupling is the size of eQVzz/h, for the isotope's tabulated quadrupole moment Q (Stone, IAEA, INDC(NDS)-0833, 2021). A site's number counts its element's sites in the structure's order."], "caution": "Some of these results are doubtful; see the notes after them.", "values": {"sites": {"Y1": {"Vzz_1e21_V_per_m2": -0.56, "asymmetry": 0.0}, "Y2": {"Vzz_1e21_V_per_m2": null}, "Y3": {"Vzz_1e21_V_per_m2": 1.52, "asymmetry": 0.0}, "Sc": {"Vzz_1e21_V_per_m2": -0.35, "asymmetry": 0.0, "Vzz_axis": "along c (towards a neighbouring Pd)", "isotope": "45Sc", "quadrupole_coupling_size_MHz": 1.85, "highest_NQR_line_MHz": 0.395}, "Pd1": {"Vzz_1e21_V_per_m2": 1.91, "asymmetry": 0.0, "isotope": "105Pd", "quadrupole_coupling_size_MHz": 30.5, "highest_NQR_line_MHz": 9.15}, "Pd2": {"Vzz_1e21_V_per_m2": 1.0, "asymmetry": 0.0, "isotope": "105Pd", "quadrupole_coupling_size_MHz": 16.0, "highest_NQR_line_MHz": 4.8}, "Pd3": {"Vzz_1e21_V_per_m2": -2.35, "asymmetry": 0.0, "isotope": "105Pd", "quadrupole_coupling_size_MHz": 37.5, "highest_NQR_line_MHz": 11.2}}}, "structure": {"cell": {"a": 4.852, "c": 11.944}, "sites": [["Y", "1a", 0, 0, 0], ["Y", "1b", 0, 0, 0.5], ["Y", "2d", "1/3", "2/3", 0.1728], ["Sc", "2d", "1/3", "2/3", 0.6633], ["Pd", "2c", 0, 0, 0.257], ["Pd", "2d", "1/3", "2/3", 0.4179], ["Pd", "2d", "1/3", "2/3", 0.9023]], "relaxed_in": "r²SCAN", "starting_structure": "a calculated one from the Alexandria database"}, "ground_state": {"method": "r²SCAN", "program": "our DFT code", "energy_above_hull_meV_per_atom": 44, "magnetic_order": "none"}, "notes_on_the_results": {"notes": ["In 10²¹ V/m², Vzz comes out as +0.28 (asymmetry 0.00) at Y2. That isn't given as a value, since it changes much with the k-points.", "At Sc, a coarser mesh of k-points changes the gradient by 8%.", "The gradient at Pd1, Pd2 and Pd3 is what is left of large parts that cancel. In our repeats of gradients over 0.3 × 10²¹ V/m² that passed our other checks, our DFT code's and VASP's sizes differed by over a quarter at 3 of 36 sites of Pd and 12 of 55 of Pt.", "At Y1, Y3, Pd1, Pd2 and Pd3, a coarser mesh of k-points may change the gradient by up to a quarter, or by 0.04 × 10²¹ V/m² where it is small."]}, "run_times": {"this_property": ["Our DFT code, r²SCAN single point with electric field gradients (12 atoms, 882 k-points): 16 s on 16 vCPUs (Intel Xeon).", "Our DFT code, r²SCAN single point with electric field gradients (12 atoms, 450 k-points): 45 s on 4 vCPUs (Intel Xeon).", "Together these used 7.3 vCPU-minutes."]}}